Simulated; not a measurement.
{"material": "amorphous Al₇₈Si₂₂ oxide", "nominal_atomic_percent": {"Al": 29.89, "O": 61.69, "Si": 8.43}, "how_its_cells_were_made": "The learned potential PET-MAD-S 1.6 cooled 6 melts of about 100 atoms (starting temperature 3600 to 4400 K) at 79 to 97 K/ps, with its pressure corrected to DFT's, to 45% of their starting temperature, and then to 300 K in a few ps. VASP, in r²SCAN+rVV10 without spin, then relaxed each glass's atoms and volume at 0 K. Springs kept the hot anions from pairing. So fast a quench leaves more disorder than a real glass has, and the composition may really crystallise or unmix.", "cell": "Number 6 of 6. One cell's values scatter about the glass's.", "atoms_in_the_cell": {"Al": 30, "O": 63, "Si": 9}, "structure": {"method": "A learned potential's quench, last relaxed in r²SCAN+rVV10 by our DFT code.", "cubic_cell_side_angstrom": 10.461, "positions_angstrom": {"Al": [[1.73, 2.62, 4.19], [3.65, 4.21, 2.53], [3.63, 3.16, 0.12], [6.44, 0.14, 4.55], [2.52, 5.17, 6.14], [5.06, 2.13, 7.92], [8.29, 3.01, 0.59], [9.18, 9.26, 3.97], [4.94, 6.55, 0.9], [5.71, 1.62, 1.75], [8.95, 1.87, 3.08], [0.77, 0.27, 4.98], [7.13, 7.59, 3.2], [1.73, 0.6, 0.17], [1.76, 8.61, 2.63], [8.13, 3.1, 8.21], [5.18, 4.71, 8.43], [0.89, 3.52, 1.19], [1.99, 6.12, 0.67], [10.04, 6.97, 2.0], [6.56, 5.8, 5.46], [0.92, 5.42, 4.0], [5.08, 9.66, 6.85], [7.93, 2.97, 5.45], [8.27, 0.1, 9.59], [3.84, 10.33, 3.87], [9.39, 5.82, 6.54], [2.8, 8.66, 10.33], [9.49, 5.63, 9.83], [7.61, 7.92, 0.12]], "O": [[7.43, 5.87, 3.81], [1.76, 3.82, 2.79], [3.88, 3.42, 4.12], [4.98, 0.96, 0.26], [8.67, 9.34, 0.41], [4.82, 2.0, 6.19], [9.03, 6.8, 0.57], [8.07, 1.82, 9.61], [6.29, 3.98, 5.24], [0.54, 5.06, 0.29], [0.13, 1.78, 4.18], [6.42, 7.48, 1.48], [8.72, 4.11, 9.56], [0.33, 8.59, 1.5], [10.13, 6.2, 8.21], [3.38, 9.19, 7.11], [8.67, 3.55, 3.94], [8.48, 1.89, 6.85], [6.76, 9.61, 9.82], [2.06, 2.31, 0.38], [2.43, 9.83, 1.29], [8.55, 4.27, 6.69], [3.33, 7.29, 0.91], [7.29, 9.18, 3.94], [8.92, 10.06, 8.08], [8.93, 7.78, 3.06], [1.38, 6.69, 2.46], [9.31, 0.08, 2.66], [0.01, 0.52, 0.29], [4.4, 5.89, 2.65], [5.93, 8.35, 7.53], [4.07, 4.43, 6.55], [0.11, 6.17, 5.36], [1.34, 0.42, 6.65], [4.65, 3.06, 1.59], [4.41, 8.87, 9.84], [2.97, 4.66, 0.83], [9.9, 5.36, 2.84], [1.57, 7.33, 9.76], [2.1, 10.08, 9.2], [4.88, 9.9, 5.15], [4.05, 3.23, 8.91], [0.72, 9.24, 3.97], [7.9, 6.87, 6.34], [5.19, 5.59, 9.94], [5.99, 5.81, 7.26], [9.44, 10.15, 5.5], [2.47, 0.93, 4.17], [6.35, 3.31, 8.13], [5.09, 0.44, 8.26], [5.45, 7.04, 4.65], [5.25, 0.61, 3.08], [9.82, 2.75, 1.57], [7.44, 1.88, 1.74], [1.5, 4.03, 5.26], [7.72, 4.47, 1.55], [7.61, 1.5, 4.39], [7.64, 7.01, 9.06], [2.2, 5.98, 7.62], [2.8, 6.18, 4.68], [0.94, 8.42, 7.49], [6.9, 10.4, 6.34], [3.42, 8.47, 3.44]], "Si": [[8.36, 4.79, 2.96], [1.14, 7.0, 8.2], [5.27, 10.18, 9.73], [4.76, 3.41, 5.46], [6.88, 7.14, 7.66], [9.88, 9.9, 1.29], [8.44, 0.23, 6.7], [4.01, 6.96, 3.9], [1.96, 9.71, 7.54]]}}, "density": {"method": "The volume that VASP's r²SCAN+rVV10 gave after the learned potential's quench.", "known_error": "It was 4% from the measured density (root mean square) in 45 oxide glasses and dense films.", "g_per_cm3": 3.0}, "thermal_conductivity": {"method": "Calculated by the harmonic theory of Allen and Feldman, in r²SCAN+rVV10 without spin, by our plane-wave PAW DFT code. That relaxed the cell's atoms again at its volume, to 0.003 eV/Å, and found its force constants by perturbation theory, at 500 eV and Γ. They were interpolated to 4×4×4 wavevectors, with the long-ranged forces of the Born charges. A mode's diffusivity sums its couplings to the others by the heat flux, and we gave that sum's delta function a Gaussian's standard deviation of 1.5 meV, which is four spacings of the lower half of the modes. The modes have Bose–Einstein statistics, and the structure is frozen at every temperature. Anharmonicity, the long free paths of sound waves, any electrons' heat and a film's interfaces are left out.", "known_error": "It usually reads low, and it failed its check on films. For about 55 bulk oxide glasses at room temperature, it gave a median 0.8 of the measured value, and 0.65 to 1.1 for eight in ten. About a quarter of those were measured as diffusivities, which we multiplied by our own heat capacities. For 19 oxide and nitride films the median was 0.8 too, but that range was 0.5 to 1.6, and it predicted the changes between one laboratory's films no better than assuming none. In–Zn and In–Ga–Zn oxides read 0.45 to 0.75, and no oxide of Hf or Zr could be checked. Other temperatures are nearly unchecked, and the cold values can be much lower still, as Si₃N₄'s was at 100 K.", "at_300_k_w_per_m_k": 1.4, "along_x_y_and_z_at_300_k_w_per_m_k": [1.28, 1.41, 1.53], "by_temperature_w_per_m_k": {"100 K": 0.536, "150 K": 0.851, "200 K": 1.09, "250 K": 1.27, "300 K": 1.4, "400 K": 1.57, "500 K": 1.67, "600 K": 1.73}}, "dielectric_response": {"method": "Perturbation theory in r²SCAN+rVV10 by our DFT code, on a shifted 2×2×2 mesh, with the ions' part from the harmonic modes at Γ. One soft mode can dominate that part in a cell.", "known_error": "These weren't themselves checked against measurements. In 356 oxide cells both constants were a median 2% above those of a method in VASP, whose static constant erred by about 25% against measured oxides. That one was 1.6 to 1.8 times too high for five of nine films with much La or Zr, and only 0.4 to 0.6 of the four highest measured constants, those of Nb₂O₅, SrTa₂O₆, LaLuO₃ and a bismuth borate.", "electronic_dielectric_constant": 2.69, "static_dielectric_constant": 8.34, "mean_born_charges_e": {"Al": 2.81, "O": -1.79, "Si": 3.14}}, "run_times": ["r²SCAN+rVV10 relaxation, perturbation theory with a field and Allen–Feldman sums in our DFT code (102 atoms): 426 s on 16 vCPUs (AMD EPYC)."]}